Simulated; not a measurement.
{"material": "amorphous As₃₅Ge₂₃Se₄₂", "nominal_atomic_percent": {"As": 35.0, "Ge": 23.0, "Se": 42.0}, "how_its_cells_were_made": "A learned potential (a NEP) cooled 6 melts of about 99 atoms (starting temperature 1200 K) at 0.7 K/ps, under 0.3 GPa, and another, PET-MAD, annealed them. VASP, in r²SCAN+rVV10 without spin, then relaxed each glass's atoms and volume at 0 K. The melts were cooled under a load, which was chosen to bring six trial glasses near their measured densities. So fast a quench leaves more disorder than a real glass has, and the composition may really crystallise or unmix.", "cell": "Number 1 of 6. One cell's values scatter about the glass's.", "atoms_in_the_cell": {"As": 34, "Ge": 22, "Se": 41}, "structure": {"method": "A learned potential's quench, last relaxed in r²SCAN+rVV10 by our DFT code.", "cubic_cell_side_angstrom": 13.984, "positions_angstrom": {"As": [[12.8, 12.67, 8.57], [8.29, 1.07, 3.36], [4.74, 9.47, 13.69], [6.07, 10.06, 11.72], [6.01, 1.19, 4.24], [8.85, 4.83, 6.45], [6.26, 11.69, 1.43], [7.85, 11.72, 5.33], [1.3, 2.67, 4.55], [9.37, 4.27, 8.79], [1.14, 11.08, 10.61], [1.98, 3.78, 13.05], [6.48, 2.54, 6.31], [3.17, 7.82, 12.66], [4.69, 9.77, 9.61], [5.25, 6.35, 7.46], [4.32, 1.55, 7.24], [3.02, 3.63, 9.95], [12.58, 11.95, 13.74], [4.22, 13.51, 10.63], [11.56, 11.9, 6.59], [8.34, 6.26, 0.73], [4.83, 6.61, 5.06], [13.98, 10.48, 8.52], [1.58, 11.53, 6.86], [8.28, 5.98, 10.18], [3.83, 11.94, 8.82], [0.79, 3.11, 7.02], [8.32, 13.11, 1.75], [3.19, 3.79, 7.44], [5.69, 12.91, 5.23], [2.4, 13.81, 12.36], [11.5, 5.57, 8.53], [1.89, 0.15, 4.53]], "Ge": [[7.38, 4.24, 13.6], [2.54, 9.02, 10.62], [1.22, 8.58, 13.92], [9.3, 9.18, 3.18], [4.66, 1.83, 9.64], [3.39, 8.16, 7.54], [6.08, 12.49, 11.93], [6.66, 4.44, 11.24], [13.47, 3.33, 1.63], [5.77, 4.73, 2.56], [13.04, 10.42, 11.81], [10.78, 10.54, 0.68], [5.96, 13.13, 7.86], [9.7, 11.81, 11.68], [1.43, 9.55, 2.89], [8.84, 7.26, 6.78], [10.93, 4.3, 12.78], [0.03, 2.35, 12.44], [4.46, 12.16, 3.15], [6.31, 7.82, 0.87], [8.96, 13.94, 5.41], [13.64, 11.52, 5.32]], "Se": [[0.76, 0.73, 10.88], [10.99, 13.45, 12.75], [4.5, 4.23, 4.47], [12.99, 2.78, 3.87], [3.49, 1.89, 13.08], [7.69, 11.38, 7.67], [3.48, 10.11, 4.01], [5.75, 13.65, 13.98], [9.26, 2.73, 13.35], [1.38, 10.8, 0.83], [8.8, 10.38, 13.35], [4.5, 6.49, 1.61], [10.03, 6.33, 11.84], [5.97, 2.95, 1.03], [8.0, 13.07, 10.6], [8.0, 5.5, 2.97], [10.9, 8.37, 1.6], [6.84, 2.21, 10.43], [11.3, 0.08, 5.64], [1.16, 7.38, 1.98], [11.39, 4.81, 6.27], [10.04, 11.6, 2.79], [12.15, 5.12, 0.7], [11.12, 10.43, 10.34], [1.77, 3.92, 1.46], [6.93, 9.14, 2.9], [12.36, 3.41, 11.11], [3.16, 0.04, 2.43], [4.52, 5.35, 10.75], [0.82, 13.71, 7.55], [13.18, 1.32, 0.42], [10.57, 7.8, 8.35], [2.56, 7.28, 5.34], [10.16, 8.63, 5.27], [1.7, 7.33, 9.18], [13.18, 8.19, 12.69], [8.28, 1.24, 7.28], [13.96, 13.1, 3.57], [6.77, 8.27, 7.31], [13.46, 9.45, 4.21], [0.18, 5.31, 6.62]]}}, "density": {"method": "The volume that VASP's r²SCAN+rVV10 gave after the learned potential's quench.", "known_error": "It was about 4% under the measured density in 32 chalcogenide glasses and films.", "g_per_cm3": 4.48}, "thermal_conductivity": {"method": "Calculated by the harmonic theory of Allen and Feldman, in r²SCAN+rVV10 without spin, by our plane-wave PAW DFT code. That relaxed the cell's atoms again at its volume, to 0.003 eV/Å, and found its force constants by perturbation theory, at 300 eV and Γ. They were interpolated to 4×4×4 wavevectors, with the long-ranged forces of the Born charges. A mode's diffusivity sums its couplings to the others by the heat flux, and we gave that sum's delta function a Gaussian's standard deviation of 0.45 meV, which is four spacings of the lower half of the modes. The modes have Bose–Einstein statistics, and the structure is frozen at every temperature. Anharmonicity, the long free paths of sound waves, any electrons' heat and a film's interfaces are left out.", "known_error": "It usually reads low, and it failed its check on changes. For about 35 chalcogenide glasses and films at room temperature, it gave a median of about 0.75 of the measured value, and 0.6 to 1.15 for eight in ten. Most bulk selenides read about 0.7, as did Ge₂Sb₂Te₅, the best-measured film, while one laboratory's films and two Te-rich glasses mostly read high. It followed the changes among bulk Ge–Ga–Se glasses, but among like tellurides it did worse than assuming none. Other temperatures are unchecked, and many such glasses soften or crystallise below 600 K.", "at_300_k_w_per_m_k": 0.165, "along_x_y_and_z_at_300_k_w_per_m_k": [0.185, 0.118, 0.192], "by_temperature_w_per_m_k": {"100 K": 0.147, "150 K": 0.157, "200 K": 0.162, "250 K": 0.164, "300 K": 0.165, "400 K": 0.166, "500 K": 0.167, "600 K": 0.167}}, "dielectric_response": {"method": "Perturbation theory in r²SCAN+rVV10 by our DFT code, on one shifted k-point, with the ions' part from the harmonic modes at Γ. One soft mode can dominate that part in a cell.", "known_error": "These weren't checked against measurements, and defect levels in a quenched cell's gap can inflate them. In 99 chalcogenide cells the electronic constant was a median 6% above that of a method in VASP, and the static one 9%. In this cell, the program warned that the k-points may be too few for this response.", "electronic_dielectric_constant": 9.76, "static_dielectric_constant": 13.9, "mean_born_charges_e": {"As": 0.27, "Ge": 2.13, "Se": -1.36}}, "run_times": ["r²SCAN+rVV10 relaxation, perturbation theory with a field and Allen–Feldman sums in our DFT code (97 atoms): 876 s on 16 vCPUs (AMD EPYC)."]}